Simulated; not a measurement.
{"title": "A matched pair for the selective deposition of Mo: MoO₂Br₂, with no inhibitor, on Mo(110) and on SiO₂", "precursor": "MoO₂Br₂ [dibromodioxomolybdenum]", "co-reactant": "H₂ [hydrogen]", "series": ["Selective deposition: MoO₂Br₂ [dibromodioxomolybdenum], with no inhibitor, on two surfaces. The first is each member in turn, and the second is amorphous SiO₂ with 4.1 OH per nm²", "Selective deposition: each precursor, with no inhibitor, on two surfaces. The first is bare Mo(110), and the second is amorphous SiO₂ with 4.1 OH per nm²", "Selective deposition: MoO₂Br₂ [dibromodioxomolybdenum], with no inhibitor, on two surfaces. The first is bare Mo(110), and the second is each member in turn"], "method": "Plane-wave PAW DFT, on periodic slabs. Learned potentials quenched any glass and proposed the poses and paths, and r²SCAN+rVV10 refined the lowest, so it gives the structures, bond lengths and charges. The other functionals' energies are single points on those structures, with hybrids only where the slab has a gap. A lower pose or path may exist, and only a few sorts of first reaction were searched.", "known_errors": "Such calculations failed our test of whether they predict a measured selectivity. A kinetic rule, which we fixed beforehand, turned their energies into a call of growth on one surface, on the other, or with no selectivity. It was right for 22 of 50 published cases (44%), where always saying “no selectivity” is right for 25. Of the 25 selective cases it got 6 and had 3 backwards, and it called 9 of the other 25 selective. Where all the functionals agreed it was right for 19 of 38. On 24 further cases it got 11, as does that same guess. This tests the slabs, the energies and that rule together, and says nothing of any one energy's accuracy. The simpler comparisons of rates that are given here weren't tested themselves, and neither they nor the methods' agreement should be read as a forecast of whether or where a film grows. Each surface is one small, ideal patch, which is taken to stay as it is. A rate is that of the most reactive site that was found, however scarce, so a face with few such sites can seem as reactive as one with many. Steps, grain boundaries, dirt, later reactions, the precursor's decomposition in the gas and the growth of nuclei are left out, so a ratio of first steps' rates isn't a film's selectivity. This method's transition states missed our check against measurements: r²SCAN+rVV10 put 18 of 19, mostly of small molecules on silicon and metals, lower against the gas than experiments do, and was off by 0.38 eV on average (76% of their mean size, or 3.7 decades in a rate at 250 °C), and rev-vdW-DF2 by 0.30 eV (59%). A second check judged r²SCAN+rVV10's mean errors by pass marks that we fixed beforehand. Its measurements are mostly of small molecules, and its desorptions mostly of weakly bound ones, near 200 K. The 55 free-energy barriers to desorption from metals were 22% off, mostly too high, which passes, but is no better than guessing one value for all (rev-vdW-DF2 was 30% off, mostly too low, and misses). Without Au and Ag r²SCAN+rVV10's error is 32%, which would miss. The 31 on bare oxides and graphite were 18% off, which passes (rev-vdW-DF2 was 29% off, and misses). The 20 prefactors of desorption were 1.5 decades off, mostly too high, which only just passes, but is no better than guessing one value for all. The 16 free-energy barriers to a first reaction on metals were 26% off, mostly too low, which misses (rev-vdW-DF2 was 26% off, mostly too low, and misses). The 14 free-energy barriers to a layer's decomposition on metals were 51% off, mostly too high, which misses, and is no better than guessing one value for all (rev-vdW-DF2 was 50% off, and misses). The worst was four times too high, in a perfect layer that left its fragments no free site, and 3 more layers gave no value. The 10 chances that a precursor reacts at a collision were 4.2 decades off, too high in 8, which misses, and is no better than guessing one value for all (rev-vdW-DF2 was 4.0 decades off, too high in 8, and misses). About half of those references are our estimates from the dose that saturates a face, whereas the calculation is for its best site. The 12 chances that H₂ or CH₄ reacts at a collision with a metal were 1.6 decades off, too high in 12, which passes (rev-vdW-DF2 was 1.0 decades off, too high in 10, and passes). The 43 full layers' densities were 27% off, which misses. On metals the outcome was right for 42 of 43 molecules that react on heating, and 18 of 27 that leave whole, which misses. Another 5 of its slowest cases hadn't ended. No rate was checked for a precursor of Mo, Ru or Hf, on a native oxide, or for any precursor on a layer. The SiO₂ slab isn't in its lowest form. The values here count from the slab as it was prepared, unless they say otherwise.", "definitions": "Energies are electronic ones, in eV, with no zero-point term. A binding energy, a top and a reaction energy count from the surface and the molecule apart, and are negative where they lie lower. A reaction's top is its highest saddle, or what stands in for one, and its products may lie higher still. Its barrier is that top above the whole molecule's bound state, as it's given. No barrier was searched between that state and the gas or a path's start, so the desorption barrier is taken as the binding's size. A reaction's values are those of the site where its path was followed, and its product may lie lower at another. A table of the fastest reaction's rates takes each method's own fastest at each temperature. A star marks what is bound to the surface, and ·H a molecule or ligand that has taken up a hydrogen.", "rates": {"about": "Rates are by transition-state theory, from each named method's energies on r²SCAN+rVV10's structures, with a value for each temperature. The spread is the range of the methods' logarithms. rev-vdW-DF2 and optB88-vdW are close kin, so their agreement shows little. Gases are ideal, with their translation, rigid rotation, symmetry number and spin. Calculated vibrations are r²SCAN+rVV10's harmonic ones, of the whole molecule and of the surface's light atoms that it engages. A small imaginary one counts as real, and any under 50 cm⁻¹ is raised to that. Estimated vibrations come from a rule of ours, which turns a gas's rigid motions into soft vibrations and is fitted to calculated ones, so their prefactors are only typical ones. On 919 calculated states, most of them outside that fit, it misses the free energy's thermal part by 12% on average (about 13-fold in a rate at 280 °C), and by far more with bulky ligands, so it's shifted to match a like calculated state where there is one. Where H₂ meets a precursor's fragment, the estimate for a top or an added product is instead the median of the like calculated ones, which misses those by 7% on average. Every site is taken to cover 0.2 nm², to match the calculated one, to ignore its neighbours and to trap each molecule that strikes it while it's empty. Desorption follows from that by detailed balance. “At once” marks a constant over kT/h, about 10¹³ s⁻¹, where this theory fails and no spread is given. A reaction's rate is how fast an unreacted site is converted for good, if that were its only reaction. A product can fall back until its by-product leaves, or until a further step uses it up, which is assumed to take a second. Only the time that a site spends unreacted is counted, so a rate can exceed that step's. A reaction with no barrier, whose product lies below the bound molecule, is taken straight from the gas, with no wait as that molecule, so its rate is an upper limit. An H atom that splits off an arriving molecule on a metal is assumed not to return. The rate includes the wait for a molecule, so it can't exceed the collisions, and methods that all reach that limit may still differ on the barrier. Tunnelling, other conformers and a weakly bound molecule's free gliding are left out, so the spread isn't the whole error. These are single steps on an ideal face, and not rates of growth.", "celsius": [250, 400, 550], "pressures_Pa": {"precursor": 10, "co-reactant": 100}}, "surfaces": {"Mo(110)": {"is": "bare Mo(110)", "work_function_eV": {"r²SCAN+rVV10": 4.74}}, "SiO₂": {"is": "amorphous SiO₂ with 4.1 OH per nm²", "note": "This is one patch of 1.5 nm² of one glass, whose sites differ from each other and from other patches'. It has strained small rings, and hollows about 5 Å deep.", "slab's_band_edges_from_the_vacuum_eV": {"r²SCAN+rVV10": {"highest_filled": -8.15, "lowest_empty": -1.93}, "HSE06-D3(BJ)": {"highest_filled": -9.09, "lowest_empty": -1.75}}}}, "precursor_on_the_clean_surfaces": {"Mo(110)": {"cell": "1.12 nm², 64 atoms before the gas, 3×3 k-points and 540 eV", "doubts": ["Some of these results are doubtful; see the notes after them."], "whole_molecule": {"held_by": "4 bonds between its Mo and the face's Mo, 5 bonds between its O and the face's Mo and 5 bonds between its Br and the face's Mo", "shortest_distances_Å": {"its Mo to the face's Mo": 2.29, "its O to the face's Mo": 2.05, "its Br to the face's Mo": 2.72}, "its_most_stretched_bond": "Mo–O, by 23%", "bader_charge_of_the_bound_molecule_e": -2.35, "binding_energy_eV": {"r²SCAN+rVV10": -5.66, "rev-vdW-DF2": -5.09, "optB88-vdW": -5.04, "spread": "0.62 eV (11%)"}, "vibrations": "calculated", "desorption": {"log10_prefactor_per_second_at_400_C": 18.0, "log10_rate_constant_per_second": {"r²SCAN+rVV10": [-35.5, -23.5, -16.0], "rev-vdW-DF2": [-30.0, -19.3, -12.5], "optB88-vdW": [-29.5, -18.9, -12.2], "spread": [6.0, 4.6, 3.8]}}}, "fastest_reaction_by_r²SCAN+rVV10_at_400_C": {"equation": "MoO₂Br₂ → MoBr* + O* + O* + Br*, in which further bonds part too", "doubts": ["Some of these results are doubtful; see the notes after them."], "sort": "scission of its Mo–Br bond", "bader_charge_of_the_gas's_atoms_at_its_end_e": -2.98, "reaction_energy_eV": {"r²SCAN+rVV10": -6.62, "rev-vdW-DF2": -5.99, "optB88-vdW": -5.91, "spread": "0.71 eV (11%)"}, "vibrations": "calculated", "notes_on_the_results": {"doubts": ["No barrier was found on the path to its product, so its rate is an upper limit.", "Bonds other than its own changed too, and the energies include that.", "Its reaction energy is that of a lower form of the product, to which no way was calculated."]}}, "log10_rate_of_the_fastest_reaction_per_site_per_second": {"r²SCAN+rVV10": [4.1, 4.1, 4.0], "rev-vdW-DF2": [4.1, 4.1, 4.0], "optB88-vdW": [4.1, 4.1, 4.0], "spread": [0.0, 0.0, 0.0]}, "other_reactions": [{"equation": "MoO₂Br₂ → MoOBr₂* + O*", "doubts": ["Some of these results are doubtful; see the notes after them."], "r²SCAN+rVV10": {"top_eV": -5.58, "reaction_energy_eV": -6.07}, "notes_on_the_results": {"doubts": ["At 400 °C its product mostly falls back.", "Its saddle is DFT's version of a proposed path's top, and wasn't joined to the reactants and the product, so a higher one may lie on the way."]}}], "notes_on_the_results": {"doubts": ["The bound molecule has a bond far longer than in the gas (Mo–O, by 23%), so it's only loosely called whole."]}}, "SiO₂": {"cell": "1.45 nm², 101 atoms before the gas, 1×1 k-points and 540 eV", "whole_molecule": {"held_by": "2 hydrogen bonds between its O and the face's H", "shortest_distances_Å": {"its O to the face's H": 1.87}, "bader_charge_of_the_bound_molecule_e": 0.04, "binding_energy_eV": {"r²SCAN+rVV10": -0.89, "rev-vdW-DF2": -0.82, "optB88-vdW": -1.07, "HSE06-D3(BJ)": -1.15, "ωB97M-V": -0.86, "spread": "0.33 eV (37%)"}, "vibrations": "calculated", "desorption": {"log10_prefactor_per_second_at_400_C": 17.6, "log10_rate_constant_per_second": {"r²SCAN+rVV10": [10.3, 11.9, 12.9], "rev-vdW-DF2": [10.9, 12.4, "at once"], "optB88-vdW": [8.6, 10.6, 11.8], "HSE06-D3(BJ)": [7.8, 10.0, 11.4], "ωB97M-V": [10.6, 12.1, 13.1], "spread": [3.1, 2.4, null]}}}, "fastest_reaction_by_r²SCAN+rVV10_at_400_C": {"equation": "O–H* + MoO₂Br₂ → O–MoO₂Br* + HBr", "sort": "exchange of its Br with the face's O–H", "lengths_at_its_top_Å": {"O–H, parting": 1.15, "H–Br, forming": 1.75, "Mo–O, forming": 2.05}, "barrier_eV": {"r²SCAN+rVV10": 0.84, "rev-vdW-DF2": 0.97, "optB88-vdW": 1.07, "HSE06-D3(BJ)": 1.09, "ωB97M-V": 0.87, "spread": "0.25 eV (30%)"}, "top_eV": {"r²SCAN+rVV10": -0.05, "rev-vdW-DF2": 0.15, "optB88-vdW": 0.01, "HSE06-D3(BJ)": -0.06, "ωB97M-V": 0.01, "spread": "0.21 eV"}, "reaction_energy_with_the_by_product_in_the_gas_eV": {"r²SCAN+rVV10": 0.16, "rev-vdW-DF2": 0.26, "optB88-vdW": 0.13, "HSE06-D3(BJ)": 0.12, "ωB97M-V": 0.05, "spread": "0.21 eV (131%)"}, "desorption_barrier_of_the_by_product_eV": {"r²SCAN+rVV10": 0.38, "rev-vdW-DF2": 0.34, "optB88-vdW": 0.39, "HSE06-D3(BJ)": 0.4, "ωB97M-V": 0.32, "spread": "0.08 eV (21%)"}, "vibrations": "calculated", "log10_prefactor_per_second_at_400_C": 12.6}, "log10_rate_of_the_fastest_reaction_per_site_per_second": {"r²SCAN+rVV10": [-0.5, -0.7, -0.7], "rev-vdW-DF2": [-2.4, -2.1, -1.9], "optB88-vdW": [-1.0, -1.1, -1.0], "HSE06-D3(BJ)": [-0.4, -0.6, -0.7], "ωB97M-V": [-1.1, -1.1, -1.1], "spread": [2.0, 1.5, 1.2]}, "other_reactions": [{"equation": "O–H* + MoO₂Br₂ → O–MoOBr₂(OH)*", "r²SCAN+rVV10": {"top_eV": -0.3, "reaction_energy_eV": -0.39}, "notes_on_the_results": {"doubts": ["At 400 °C its product mostly falls back."]}}]}}, "co_reactant_on_the_clean_surface": {"Mo(110)": {"cell": "1.12 nm², 64 atoms before the gas, 3×3 k-points and 510 eV", "whole_molecule": {"held_by": "2 bonds between its H and the face's Mo", "shortest_distances_Å": {"its H to the face's Mo": 1.88}, "its_most_stretched_bond": "H–H, by 17%", "bader_charge_of_the_bound_molecule_e": -0.17, "binding_energy_eV": {"r²SCAN+rVV10": -0.5, "rev-vdW-DF2": -0.4, "optB88-vdW": -0.35, "spread": "0.15 eV (30%)"}, "vibrations": "calculated", "desorption": {"log10_prefactor_per_second_at_400_C": 14.4, "log10_rate_constant_per_second": {"r²SCAN+rVV10": [10.2, 11.2, 11.7], "rev-vdW-DF2": [11.1, 11.9, 12.3], "optB88-vdW": [11.6, 12.3, 12.6], "spread": [1.4, 1.1, 0.9]}}}, "fastest_reaction_by_r²SCAN+rVV10_at_400_C": {"equation": "H₂ → H* + H*", "doubts": ["Some of these results are doubtful; see the notes after them."], "sort": "scission of its H–H bond", "lengths_at_its_top_Å": {"H–H, parting": 1.06}, "bader_charge_of_the_gas's_atoms_at_its_end_e": -0.98, "barrier_eV": {"r²SCAN+rVV10": 0.05, "rev-vdW-DF2": 0.07, "optB88-vdW": 0.08, "spread": "0.03 eV"}, "top_eV": {"r²SCAN+rVV10": -0.45, "rev-vdW-DF2": -0.34, "optB88-vdW": -0.27, "spread": "0.18 eV (40%)"}, "reaction_energy_eV": {"r²SCAN+rVV10": -1.62, "rev-vdW-DF2": -1.41, "optB88-vdW": -1.33, "spread": "0.29 eV (18%)"}, "vibrations": "calculated", "log10_prefactor_per_second_at_400_C": 13.0, "notes_on_the_results": {"doubts": ["By r²SCAN+rVV10 at 400 °C its H could return within a second, so its rate holds only if that H is carried off."]}}, "log10_rate_of_the_fastest_reaction_per_site_per_second": {"r²SCAN+rVV10": [6.2, 6.2, 6.1], "rev-vdW-DF2": [6.2, 6.1, 6.0], "optB88-vdW": [6.2, 6.0, 5.9], "spread": [0.0, 0.2, 0.2]}}}, "co_reactant_on_what_the_precursor_leaves_at_250_C": {"SiO₂": {"the_fragment": "It's the product of O–H* + MoO₂Br₂ → O–MoO₂Br* + HBr. The fragment is taken as given. By r²SCAN+rVV10 at 250 °C and 10 Pa it forms at 10^-0.5 s⁻¹ for each site. An atom that is called the face's may be the fragment's.", "cell": "1.45 nm², 104 atoms before the gas, 1×1 k-points and 540 eV", "whole_molecule": {"held_by": "no bond or hydrogen bond, going by distances", "shortest_distances_Å": {"its H to the face's H": 2.07}, "bader_charge_of_the_bound_molecule_e": 0.01, "binding_energy_eV": {"r²SCAN+rVV10": -0.13, "rev-vdW-DF2": -0.15, "optB88-vdW": -0.17, "HSE06-D3(BJ)": -0.17, "ωB97M-V": -0.14, "spread": "0.04 eV (31%)"}, "vibrations": "calculated", "desorption": {"log10_prefactor_per_second_at_400_C": 12.8, "log10_rate_constant_per_second": {"r²SCAN+rVV10": [12.7, 12.7, 12.7], "rev-vdW-DF2": [12.5, 12.6, 12.6], "optB88-vdW": [12.3, 12.4, 12.5], "HSE06-D3(BJ)": [12.3, 12.5, 12.5], "ωB97M-V": [12.6, 12.6, 12.7], "spread": [0.4, 0.3, 0.2]}}}, "fastest_reaction_by_r²SCAN+rVV10_at_400_C": {"equation": "MoO₂Br* + H₂ → MoHO₂* + HBr", "sort": "transfer of its hydrogen to the fragment's Br", "reaction_energy_with_the_by_product_in_the_gas_eV": {"r²SCAN+rVV10": 1.45, "rev-vdW-DF2": 1.38, "optB88-vdW": 1.44, "HSE06-D3(BJ)": 1.31, "ωB97M-V": 1.21, "spread": "0.24 eV (17%)"}, "the_same_with_the_product_settled_to_a_lower_form_which_the_rates_do_not_use_eV": {"r²SCAN+rVV10": 1.07, "rev-vdW-DF2": 1.04, "optB88-vdW": 1.12, "HSE06-D3(BJ)": 0.94, "ωB97M-V": 0.86, "spread": "0.26 eV (24%)"}, "desorption_barrier_of_the_by_product_eV": {"r²SCAN+rVV10": 0.33, "rev-vdW-DF2": 0.3, "optB88-vdW": 0.32, "HSE06-D3(BJ)": 0.3, "ωB97M-V": 0.1, "spread": "0.23 eV (70%)"}, "vibrations": "calculated", "notes_on_the_results": {"doubts": ["Its energy rises all the way to its products, with no transition state."]}}, "log10_rate_of_the_fastest_reaction_per_site_per_second": {"r²SCAN+rVV10": [-7.6, -4.8, -3.0], "rev-vdW-DF2": [-7.0, -4.3, -2.7], "optB88-vdW": [-7.5, -4.7, -2.9], "HSE06-D3(BJ)": [-6.4, -3.8, -2.2], "ωB97M-V": [-6.8, -4.3, -2.6], "spread": [1.2, 1.0, 0.8]}, "other_reactions": [{"equation": "MoO₂Br* + H₂ → MoHOBr(OH)*", "doubts": ["Some of these results are doubtful; see the notes after them."], "r²SCAN+rVV10": {"top_eV": 1.3, "reaction_energy_eV": -0.04}, "notes_on_the_results": {"doubts": ["At 400 °C its product mostly falls back.", "Another proposed path, which might be lower, came to nothing in DFT."]}}]}}, "comparison": {"about": "These are calculated steps on ideal slabs, and no forecast of whether or where a film grows, even where the methods agree. A rule that we built on such steps called 22 of 50 published cases of selective deposition rightly (44%), where always saying “no selectivity” gets 25. What follows comes from the same states as the rates above. The precursor's uptake is how often an empty site gains it for at least a second. Where the bound molecule stays that long, every collision is assumed to count, less any that a calculated saddle before that state turns back. Otherwise it's the collisions times the chance of its likeliest reaction that leaves its central atom there. It has a range where a product can fall back or carry that atom off, or where the whole molecule, if it ignored its neighbours, would fill most sites but leaves within a second, as the further step that uses that state up takes a second or no time. Where r²SCAN+rVV10 has a by-product leave within that second, its calculated exit is the further step, and gives no range.", "log10_of_the_precursor's_uptake_on_Mo(110)_over_that_on_SiO₂": {"r²SCAN+rVV10": ["2.2 to 4.6", "2.8 to 4.7", "3.2 to 4.7"], "rev-vdW-DF2": ["3.4 to 6.5", "3.8 to 6.2", "4.0 to 6.0"], "optB88-vdW": ["2.3 to 5.2", "2.9 to 5.1", "3.2 to 5.1"], "spread": [1.9, 1.5, 1.3]}, "at_400_C": "By r²SCAN+rVV10, on Mo(110) the precursor binds by 5.7 eV and stays, and is assumed to be taken up at every collision, which is an upper limit, as any barrier on its way in is left out. On Mo(110) its bound state already has a bond far longer than in the gas, and so is partly reacted. On SiO₂ the precursor is taken up by reacting (O–H* + MoO₂Br₂ → O–MoO₂Br* + HBr), at about 10^-1 s⁻¹, or at about 10^1 s⁻¹ if the product of another path (O–H* + MoO₂Br₂ → O–MoOBr₂(OH)*), which can fall back, is used up at once. Its calculated uptake is at least tenfold faster on Mo(110) by all 3 methods."}, "run_times": {"about": "Measured hours of all the calculations that this pair draws on, most of which other records share. A card is a GPU.", "programs": ["dft", "dft", "PET-MAD-S 1.6.0", "simple-dftd3 1.7"], "r²SCAN+rVV10": {"core_hours": 437.24, "card_hours": 0.01}, "rev-vdW-DF2": {"core_hours": 24.39}, "optB88-vdW": {"core_hours": 22.88}, "HSE06-D3(BJ)": {"core_hours": 5.14, "card_hours": 0.06}, "ωB97M-V": {"core_hours": 31.94, "card_hours": 0.12}, "searches, and other runs": {"core_hours": 121.67, "card_hours": 0.11}}}